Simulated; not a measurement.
{"material": "amorphous Al₅₄Si₄₆ oxide", "family": "silicate glasses and oxynitrides", "design": {"base": "Al", "second": "Si", "second_percent": 46, "third": null, "third_percent": 0, "fourth": null, "fourth_percent": 0, "nitrogen": 0}, "nominal_atomic_percent": {"Al": 19.78, "O": 63.37, "Si": 16.85}, "method": "One cell of this glass, which learned potentials quenched from the melt and DFT then relaxed. One cell's values scatter about the glass's. Springs kept the hot anions from pairing. So fast a quench leaves more disorder than a real glass has, and the composition may really crystallise or unmix. VASP then calculated the cells in r²SCAN+rVV10 at one k-point, without spin. A learned potential proposes how the ions follow a strain or a field, and directions in which it slides are pinned. That can leave one cell's modulus a fifth too high. The moduli are Voigt's averages, an upper bound. Neighbours are counted within 1.32 times the cation's usual distance to its three nearest anions, and their means are over the cations. The mean bond length averages each kind of bond's median. The formation energy is from the elements' crystals and molecules, with no correction. The electrons' responses are plain r²SCAN's. The spectrum is of independent electrons on a finer mesh, with the empty bands raised by HSE06's shift. Tauc's line is fitted where α is 30,000 to 200,000 per cm, and no gap is given where it ends well below the cells' lowest transitions. The index is at 633 nm, from ε∞ in a finite field, with that spectrum's dispersion.", "check_against_measurements": {"summary": "Against measurements on dense films and bulk glasses of oxides and oxynitrides, this method's mean error, and its root-mean-square error in a change, were: density 1% low and 5% (45 cases); Young's modulus 18% low and 21% (29 cases); index 1% high and 3% (34 cases); dielectric constant κ 3% low and 37% (76 cases); Tauc gap 13% low and 23% (31 cases, and 1 with no value). Over amorphous materials of all sorts, they were 1% high and 2% for 50 bond lengths, and 1% high and 13% for 53 coordination numbers. No formation energy or thermal conductivity was compared.", "properties": {"density": {"bar": "met", "least_change_taken_as_resolved": "12%"}, "Young's modulus": {"bar": "missed, with an error in a change of 21% (23% among films), against a bar of 11% and 64% for predicting no change", "least_change_taken_as_resolved": "26%"}, "refractive index": {"bar": "missed, with an error in a change of 4.1% among films, against a bar of 3.5% and 19% for predicting no change", "least_change_taken_as_resolved": "7%"}, "dielectric constant κ": {"bar": "missed, with an error in a change of 37% (45% among films), against a bar of 15% and 90% for predicting no change", "least_change_taken_as_resolved": "45%"}, "Tauc gap": {"bar": "missed, with an error in a change of 23%, against a bar of 9% and 39% for predicting no change", "least_change_taken_as_resolved": "26%"}, "mean bond length": {"bar": "missed, with an error in a change of 2.7% among films, against a bar of 2% and 22% for predicting no change", "least_change_taken_as_resolved": "4%"}, "mean coordination number": {"bar": "missed, with an error in a change of 13% (15% among films), against a bar of 10% and 69% for predicting no change", "least_change_taken_as_resolved": "17%"}}}, "atoms_in_the_cell": {"Al": 20, "O": 64, "Si": 17}, "density_g_per_cm3": 2.59, "youngs_modulus_gpa": 81.921, "mean_coordination": 4.162, "mean_bond_length_angstrom": 1.713, "formation_energy_ev_per_atom": -3.038, "bulk_modulus_gpa": 47.506, "shear_modulus_gpa": 33.779, "failures": [], "structure_from_the_learned_potential": {"cubic_cell_side_angstrom": 11.039, "positions_angstrom": {"Al": [[6.795, 5.099, 9.751], [8.417, 6.471, 8.132], [5.694, 10.317, 6.281], [0.148, 6.098, 2.622], [10.195, 3.235, 3.269], [7.239, 8.187, 10.358], [8.058, 5.504, 1.802], [3.969, 7.808, 4.615], [1.129, 8.885, 2.297], [2.509, 5.455, 4.892], [5.042, 1.528, 1.436], [9.108, 9.082, 3.757], [4.904, 2.528, 9.489], [1.66, 1.845, 9.771], [9.683, 1.032, 10.162], [5.519, 5.576, 4.076], [2.832, 3.031, 0.905], [5.328, 8.742, 8.338], [2.738, 0.721, 3.1], [0.246, 0.102, 7.642]], "O": [[6.899, 0.373, 5.884], [9.974, 7.125, 8.035], [6.7, 10.628, 3.45], [9.968, 3.409, 7.533], [6.246, 4.073, 4.36], [5.918, 1.192, 9.058], [10.367, 0.269, 0.52], [8.425, 4.888, 8.922], [10.352, 1.006, 6.511], [10.544, 9.684, 8.178], [6.357, 8.121, 0.768], [6.224, 2.501, 2.236], [4.347, 2.537, 0.1], [6.309, 9.543, 9.573], [7.961, 8.182, 4.706], [11.022, 4.842, 9.434], [7.289, 5.282, 0.329], [7.693, 6.381, 6.586], [1.534, 1.696, 0.525], [4.119, 6.805, 1.066], [0.053, 4.449, 2.471], [0.929, 6.25, 4.409], [2.034, 6.129, 10.595], [1.949, 10.808, 7.364], [8.189, 0.202, 9.965], [8.724, 9.02, 2.092], [4.539, 10.337, 7.63], [10.857, 1.766, 2.624], [4.11, 7.558, 8.328], [5.909, 0.302, 0.493], [3.43, 2.057, 2.258], [6.386, 6.198, 2.606], [8.913, 8.055, 10.645], [2.185, 1.278, 4.602], [5.553, 4.088, 9.17], [9.45, 2.773, 10.126], [0.076, 8.674, 0.942], [1.434, 10.727, 2.253], [8.412, 4.04, 2.804], [0.284, 8.328, 6.106], [3.813, 6.087, 3.871], [2.283, 8.538, 4.053], [1.298, 2.62, 6.75], [0.222, 1.093, 9.147], [2.932, 3.846, 5.201], [10.892, 8.416, 3.604], [9.572, 6.601, 1.833], [4.978, 8.372, 2.948], [6.412, 8.757, 6.878], [2.337, 5.436, 8.142], [2.127, 3.544, 10.04], [1.505, 7.877, 8.259], [6.924, 6.932, 9.133], [3.231, 1.353, 9.052], [4.718, 9.604, 4.956], [9.116, 10.656, 4.421], [1.611, 7.005, 1.983], [10.417, 3.271, 4.974], [7.962, 1.948, 4.107], [2.738, 4.617, 1.57], [5.607, 7.002, 5.185], [3.766, 1.612, 6.569], [2.882, 6.916, 6.063], [4.221, 10.873, 2.672]], "Si": [[0.411, 0.863, 1.48], [2.659, 6.105, 1.05], [9.591, 8.204, 1.037], [9.74, 3.898, 9.041], [3.334, 0.472, 7.66], [0.934, 7.882, 4.757], [5.48, 7.309, 1.752], [7.743, 0.399, 4.512], [1.581, 4.996, 9.53], [2.544, 2.368, 5.72], [6.601, 0.161, 10.087], [5.268, 9.944, 3.412], [7.107, 3.122, 3.38], [7.019, 7.575, 5.824], [0.004, 8.252, 7.741], [10.705, 2.559, 6.366], [2.737, 6.974, 7.755]]}}, "structure_relaxed_by_dft": {"cubic_cell_side_angstrom": 10.937, "positions_angstrom": {"Al": [[6.644, 5.05, 9.664], [8.361, 6.434, 8.051], [5.645, 10.186, 6.323], [0.156, 6.067, 2.592], [10.111, 3.246, 3.227], [7.243, 8.207, 10.305], [7.969, 5.468, 1.789], [3.934, 7.75, 4.568], [1.174, 8.804, 2.251], [2.465, 5.403, 4.831], [4.966, 1.467, 1.459], [9.038, 8.985, 3.655], [4.782, 2.483, 9.381], [1.619, 1.83, 9.668], [9.552, 1.009, 10.08], [5.428, 5.468, 4.04], [2.801, 3.01, 0.904], [5.516, 8.287, 8.307], [2.706, 0.715, 3.121], [0.172, 0.15, 7.541]], "O": [[6.85, 0.346, 5.899], [9.93, 7.038, 7.957], [6.717, 10.495, 3.457], [9.853, 3.485, 7.486], [6.204, 3.999, 4.361], [5.861, 1.198, 8.947], [10.252, 0.251, 0.529], [8.274, 4.89, 8.882], [10.177, 1.089, 6.436], [10.371, 9.631, 8.094], [6.413, 8.078, 0.828], [6.184, 2.403, 2.251], [4.307, 2.49, 0.115], [6.236, 9.431, 9.463], [7.909, 7.986, 4.526], [10.852, 4.812, 9.479], [7.159, 5.301, 0.32], [7.663, 6.273, 6.506], [1.484, 1.715, 0.519], [4.13, 6.798, 0.974], [0.082, 4.419, 2.374], [0.898, 6.188, 4.365], [2.029, 6.113, 10.46], [1.865, 10.74, 7.271], [8.09, 0.131, 9.884], [8.738, 9.036, 1.97], [4.449, 10.173, 7.585], [10.742, 1.739, 2.649], [4.11, 7.339, 8.235], [5.795, 0.24, 0.481], [3.362, 2.06, 2.278], [6.325, 6.116, 2.601], [8.909, 7.942, 10.459], [2.121, 1.243, 4.619], [5.393, 4.072, 9.063], [9.246, 2.738, 10.056], [0.175, 8.58, 0.85], [1.439, 10.632, 2.23], [8.346, 3.994, 2.764], [0.252, 8.298, 6.03], [3.753, 6.038, 3.801], [2.27, 8.5, 3.989], [1.275, 2.638, 6.744], [0.161, 1.119, 9.057], [2.924, 3.812, 5.165], [10.8, 8.31, 3.513], [9.482, 6.563, 1.791], [4.937, 8.307, 2.924], [6.433, 8.617, 6.786], [2.166, 5.4, 7.999], [2.114, 3.522, 9.913], [1.525, 7.903, 8.177], [6.788, 6.978, 9.008], [3.185, 1.31, 8.989], [4.697, 9.501, 4.947], [9.089, 10.484, 4.468], [1.64, 6.953, 1.965], [10.356, 3.373, 4.929], [7.96, 1.914, 4.119], [2.777, 4.602, 1.532], [5.547, 6.892, 5.14], [3.745, 1.601, 6.547], [2.818, 6.894, 5.973], [4.233, 10.828, 2.691]], "Si": [[0.395, 0.86, 1.483], [2.674, 6.082, 1.007], [9.584, 8.14, 0.957], [9.584, 3.888, 9.01], [3.295, 0.408, 7.596], [0.929, 7.827, 4.705], [5.467, 7.254, 1.738], [7.734, 0.37, 4.555], [1.518, 4.963, 9.439], [2.519, 2.348, 5.713], [6.492, 0.135, 9.973], [5.264, 9.861, 3.418], [7.069, 3.052, 3.379], [6.993, 7.448, 5.701], [0.006, 8.222, 7.666], [10.589, 2.632, 6.319], [2.688, 6.914, 7.661]]}}, "run_times": ["melt and quench on the learned potential PET-MAD-S 1.6 (with VASP's single points, to correct its pressure), 6 runs (101 atoms): 6,151 to 7,546 s each on 4 vCPUs (AMD EPYC).", "r²SCAN+rVV10 relaxation in VASP, 6 runs (101 atoms): 190 to 392 s each on 16 vCPUs (AMD EPYC, Intel Xeon).", "r²SCAN response to a field in VASP, 4 runs (101 atoms): 513 to 1,297 s each on 16 vCPUs (AMD EPYC, Intel Xeon).", "r²SCAN+rVV10 force constants in VASP, 4 runs (101 atoms): 355 to 658 s each on 16 vCPUs (AMD EPYC).", "r²SCAN+rVV10 elastic constants in VASP, 5 runs (101 atoms): 469 to 1,072 s each on 16 vCPUs (AMD EPYC, Intel Xeon).", "HSE06 levels in VASP, 4 runs (101 atoms): 97 to 176 s each on 16 vCPUs (AMD EPYC, Intel Xeon).", "r²SCAN optical spectrum in VASP, 4 runs (101 atoms): 340 to 566 s each on 16 vCPUs (AMD EPYC).", "r²SCAN+rVV10 elastic constants in VASP, with no result: 901 s on 16 vCPUs (AMD EPYC)."]}